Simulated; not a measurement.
{"formula": "Zn2Ni3O8", "space_group": "C2/m", "property": "Bader charges", "method": {"name": "r²SCAN+U (U = 2.4 eV on Ni), with Bader's analysis of the density", "program": "our DFT code", "known_error": "In our tests on over 100 crystals, our DFT code's and VASP's mean charges of an element differed by 0.01 e in the median, and by about 0.3 e at most, in perchlorates, where our DFT code's match a calculation with all the electrons."}, "notes": ["Sites are numbered by element in the order of the structure's list, and are given only where an element's atoms differ by 0.05 e or more.", "A Bader charge is not an oxidation state: in a salt it's usually smaller, and in an alloy it also counts how the atoms share the space.", "Our own script averages the atoms' charges, and gives any maximum of the density on a bond between two like atoms of a non-metal or metalloid to those atoms.", "The remaining notes are on the crystal's structure and ground state.", "In a compound of low-spin Fe, Co or Ni without moments, the gap in r²SCAN+U can be too wide as well as too narrow."], "caution": "The crystal's structure or ground state is in some doubt; see the notes after the results.", "structure": {"cell": {"a": 9.675, "b": 5.577, "c": 4.802, "beta": 103.52}, "sites": [["Zn", "4i", 0.2908, 0, 0.8847], ["Ni", "2a", 0, 0, 0], ["Ni", "4h", 0, 0.2516, 0.5], ["O", "4i", 0.1011, 0, 0.3791], ["O", "4i", 0.392, 0, 0.5816], ["O", "8j", 0.1132, 0.2262, 0.8712]], "relaxed_in": "r²SCAN+U (U = 2.4 eV on Ni)", "starting_structure": "a calculated one from the Alexandria database"}, "values": {"mean_charges_e": {"Zn": 1.41, "Ni": 1.56, "O": -0.94}, "charges_of_unlike_sites_e": {"O1": -0.86, "O2": -0.92, "O3": -0.98}, "mean_basin_volumes_Å3": {"Zn": 9.6, "Ni": 6.6, "O": 10.9}}, "ground_state": {"method": "r²SCAN+U", "program": "our DFT code", "energy_above_hull_meV_per_atom": 81, "magnetic_order": "none"}, "notes_on_the_results": {"notes": ["The remaining notes are on the crystal's structure and ground state.", "Learned potentials relaxed some other structures of this formula and put them higher, and DFT didn't calculate them, so one may still be lower."]}, "run_times": {"this_property": ["Our DFT code, r²SCAN+U single point with Bader charges (13 atoms, 320 k-points): 39 s on 4 vCPUs (AMD EPYC)."]}}